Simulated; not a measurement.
{"formula": "La3CoWO6S3", "space_group": "P6_3/m", "property": "point defect", "of": {"defect": "O vacancy"}, "method": {"name": "HSE06 supercell at one k-point, with the atoms held where r²SCAN left them after a search in PBEsol, and corrected for its size", "program": "VASP 6.6.1, with our DFT code for the band gap and the permittivities, our DFT code for the step to the valence-band top, and pydefect 0.10.1 for the correction", "known_error": "Seven anion vacancies' levels were 0.5 eV from measured ones on average. Any check of this hybrid's levels against measurement, here or in the notes, used r²SCAN's step from the supercell's highest filled level to the valence-band top. None was repeated with the hybrid's own step, which is used here. That step is calculated in our DFT code, and is taken to be the same in VASP."}, "notes": ["Charges from +2 to 0 were calculated, in a supercell of 84 atoms whose images lie 10.9 Å apart. There, at one mean-value k-point, away from Γ, VASP relaxed four defect structures with PBEsol, and then, with r²SCAN, the best at each charge that the defect held. A relaxation stops, often at its first step in the second functional, once it is predicted to gain under 4 meV more in the first or 8 meV in the second, and that gain is counted. One that runs out of steps may have up to 50 meV left. The size correction (after Kumagai and Oba) uses a static permittivity of 22 to 25 by axis.", "The host's Co may turn high-spin beside a defect, which wasn't sought, so lower states may have been missed.", "HSE06 may make the gap of a non-magnetic compound of Co far too wide, as it does pyrite's by over 1 eV, so levels may lie nearer one edge or both than is given.", "The remaining notes are on the crystal's structure and ground state.", "The gap in r²SCAN is typically 20 to 30% too narrow, by our tests."], "caution": "Some of these results are doubtful; see the notes after them.", "structure": {"cell": {"a": 9.385, "c": 5.539}, "sites": [["La", "6h", 0.4055, 0.09, 0.25], ["Co", "2b", 0, 0, 0], ["W", "2c", "1/3", "2/3", 0.25], ["O", "12i", 0.1626, 0.5265, 0.0259], ["S", "6h", 0.0441, 0.8318, 0.25]], "relaxed_in": "r²SCAN", "starting_structure": "a calculated one from the Alexandria database"}, "values": {"host_band_gap_eV": 1.98, "stable_charges": null, "transition_levels": [{"charges": "+2/+1", "above_valence_band_eV": 0.82, "below_conduction_band_eV": 1.16}, {"charges": "+1/0", "above_valence_band_eV": null, "below_conduction_band_eV": null}]}, "ground_state": {"method": "r²SCAN", "program": "our DFT code", "energy_above_hull_meV_per_atom": 0, "magnetic_order": "none"}, "notes_on_the_results": {"notes": ["VASP then ran HSE06 on two of the defect's structures and on the perfect cell, with the atoms held. Those are the states that were stable in r²SCAN or might become so, and the hybrid hasn't tested any other charge. The valence-band top is the perfect cell's highest level, moved by HSE06's own step from its k-point to the true top, and the gap of 2.0 eV is HSE06's by our DFT code. These values leave out spin–orbit coupling, which hardly changes the ground state's gap. The step from the perfect cell's highest filled level to the valence-band top is 0.11 eV, by two HSE06 runs in our DFT code on r²SCAN's structures: the perfect supercell at its one k-point, and the crystal's own cell on a k-mesh. Having only one k-point shifts that level, usually downwards through the exact exchange, and counting the step from it cancels that error.", "The study in r²SCAN has these doubts. At a charge of +1 the electron is loosely trapped. In our tests such ones came out up to 1.1 eV deeper than in HSE06, so that charge's energy and levels aren't settled. At a charge of 0 no state was found that holds the electron tightly, but it may well trap itself on Co, so that charge's energy and levels aren't settled. Whether a charge more negative than +1 is stable isn't known, since that turns on an energy that this method can't give. The hybrid ran only on its structures, so a level beside a charge of 0 isn't settled here either.", "As the Fermi level rises through the gap, the defect's charge seems to go from +2 to +1, then 0. (+2/+1) lies 0.82 eV above the valence-band top and 1.16 eV below the conduction-band bottom. (+1/0) isn't settled: at a charge of 0, a further electron may well be held like the one before it, but this method can't show by how much. It isn't known whether the defect can turn negative.", "Counting from the valence-band top, the study from r²SCAN's energies, in the same gap, has (+2/+1) at 1.31 eV; (+1/0) not settled. That study's energy at a charge of +1 isn't plain r²SCAN's, whose self-interaction tends to spread a carrier. The trapped electron's energy is taken from its orbital, as calculated in the same structure without that carrier. Not all of that study's levels are settled.", "At a charge of +2, its nearest W (at first 1.93 Å away) moves about 0.25 Å outwards. At a charge of +1, with one unpaired electron and 79% of the atoms' spin on one Co, its nearest W (at first 1.93 Å away) moves about 0.2 Å outwards.", "At a charge of +1, HSE06 leaves a force of 0.7 eV/Å, net of any in the perfect cell, on an atom, so that state might gain up to some tenths of an eV by relaxing. With self-interaction taken out, the study in r²SCAN traps an electron 0.67 eV from the conduction-band bottom, at a charge of +1. Methods can differ by half an eV or more on such a carrier, even on one structure."]}, "run_times": {"this_property": ["Our DFT code, HSE06 single point with band energies (28 atoms, 45 k-points, bands at 3 k-points): 6.4 min on 16 vCPUs (AMD EPYC).", "Our DFT code, r²SCAN single point with band energies (28 atoms, 54 k-points, bands at 4 k-points): 25 s on 4 vCPUs (AMD EPYC).", "Our DFT code, r²SCAN DFPT Γ-point phonons, permittivity and Born charges with their ground state (28 atoms, 96 k-points, further k-points of its own for the field's response): 2.5 min on 16 vCPUs (AMD EPYC).", "pydefect, finite-size charge corrections, 13 runs: 2 to 7 s each on 4 vCPUs (AMD EPYC), summing to 40 s.", "Our DFT code, HSE06 single point of the perfect supercell for the step to the valence-band top (84 atoms, 1 k-point): 26 s on 16 vCPUs (Intel Xeon).", "Our DFT code, HSE06 single point with band edges for the step to the valence-band top (28 atoms, 45 k-points): 31 s on 16 vCPUs (Intel Xeon).", "Its runs, timed or not, include those on the perfect crystal, and the semilocal search for the defect's structures."]}}